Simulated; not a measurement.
{"step": "Ir(hfac)(CO)2* → Ir(CO)2* + hfac*", "covered_by": "O*, 14 in the cell, or 7.7 a nm²", "abbreviations": {"hfac": "hexafluoroacetylacetonate, C5HO2F6"}, "face": "Ir(211)", "about": "Part of a network of reactions for the thermal atomic layer deposition of Ir on itself. The slab was cut from the crystal at rev-vdW-DF2's lattice (a = 3.859 Å), and is 8.5 Å thick, with its lowest 50% of atoms held. It has (111) terraces three atoms wide, between (100) steps. In rev-vdW-DF2's tests of this slab with Cl, CO and an adatom, a finer k-mesh than the energies' moved an energy of adsorption by up to 0.008 eV (0.4%), a wider cell (where the site was the same) by 0.009 eV (0.5%), and more held layers by 0.02 eV (1.2%), where the percentages are of those energies' mean size.", "method": "Plane-wave PAW DFT in our DFT code. rev-vdW-DF2 made the structures and vibrations, from starts that learned potentials proposed, and r²SCAN+rVV10, optB88-vdW and RPBE are single points on those structures. optB88-vdW is close kin to rev-vdW-DF2, so their agreement shows little. RPBE has no dispersion, so it binds large fragments too weakly, to the slab and to each other. A star marks what is adsorbed. Energies are electronic, with no zero-point energy unless they say so. PET-MAD ran with D3 dispersion. The slab is Ir120, with its lowest 60 atoms held, in a cell of 1.82 nm² by 27.5 Å, with a dipole correction. Its k-mesh is 2×2 shifted for structures and 2×2 shifted for energies, which are extrapolated from a Gaussian smearing of 0.2 eV. Each energy had a search for lower electronic states. rev-vdW-DF2's also tested for a magnet, and the other methods have spin only where it found one. In a bond or a structure the slab's atoms are marked (s) and the layer's (l), and z is from the slab's highest atom under the layer alone. Atoms count as bonded within 1.22 times the sum of their covalent radii plus 0.1 Å, and hollows of different stacking aren't told apart. Wavenumbers are with the slab held still, so by the reduced mass the stretch of a bond to one of its atoms is too low, by up to about half where that atom is much the lighter. The layer is held still too, so the stretch of a heavy atom's bond to one of its light atoms can be several times too low. The layer's copies are spectators, and whatever the equation names is added to them. Every structure has that same count, which stay whole on the slab but are arranged anew, and its energy is taken against the layer alone, as its own search arranged it, which needn't be the lowest way. What is added can squeeze the spectators into the rest of a small cell, which can cost more than on a wide face at this coverage. Only a metal atom that is added, bare or in a complex, may bond to spectators, and not if one of its ligands is their like. Any other bond to one counts as another species, and so as another step. Whether such a layer would form, or last at a process's temperature, isn't tested here. Each reactant and product is at its lowest found, in a cell of its own with the whole layer. But Ir(hfac)(CO)2* was sought by landing the free molecule, so a lower form may lie behind a barrier. A path may pass through such a form, and the values still count from the given one.", "the_layer_alone_in_rev-vdW-DF2": {"copies_by_their_bonds": {"O to 2 Ir": 10, "O to 3 Ir": 4}}, "search": "The learned potential PET-MAD began 32 scans, tried tops in 80 further arrangements of the spectators, and refined the lowest. DFT tried 3 of its lowest paths, and a lower one may exist. Moves between sites, of the spectators too, are taken to be faster than the step.", "known_errors": ["Against 15 barriers of small molecules on Ru, Rh, Ir and NiAl, derived from measurements (three are those of functionals that match molecular beams, one of them RPBE), the mean absolute error was 0.41 eV (46% of the mean size) in rev-vdW-DF2, 0.50 (55%) in r²SCAN+rVV10, 0.35 (39%) in optB88-vdW and 0.16 (18%) in RPBE. On average rev-vdW-DF2 put the 7 from the gas 0.56 eV (77%) too low, the 5 splittings on the surface 0.29 eV (31%) too low and the 3 recombinations 0.28 eV (22%) too high. In rev-vdW-DF2, 29 differences between them of over 0.2 eV (0.87 on average) were 58% off, and 86% had the right sign. So rev-vdW-DF2 missed our pass mark (0.2 eV and 25%, with differences under 50% off and 85% right in sign). RPBE met it. Trends between faces are barely tested. No measured case had a halogen, a precursor or a large ligand, or was on Mo or a silicide.", "In all 26 whole reactions that were checked against tabulated enthalpies (of metal halides, carbonyls and RuO₄), all four methods put the way from the gaseous precursor to the film too far uphill, by a mean 1.6 to 1.9 eV a molecule (47% to 57% of the mean size). Their spread doesn't show this error, and how it's shared among the steps is unknown.", "That check is of clean faces. Among spectators only two values were checked, water's binding among O on Ru and CO's barrier to burning among O on Rh (with 0.44 of a layer, against the measured 0.5), and the mean absolute error was 0.18 eV (20% of the mean size) in rev-vdW-DF2, 0.33 (37%) in r²SCAN+rVV10, 0.18 (21%) in optB88-vdW and 0.27 (30%) in RPBE. These are too few for a pass.", "A lower arrangement may exist. A fragment that is no step's reactant has seldom had such a start.", "Of 161 random states and tops on covered faces, a search twice as long from another seed found one lower by over 0.1 eV for 29 (18%), by 1.12 eV at most, and only a higher one for 25. It found one for 1 of the 2 that had none.", "In 14 random cases with no spin in the narrower cells, VASP's r²SCAN+rVV10 gave the saddles' heights over their two ends within 0.008 eV of this program's on average (1.0% of their mean size), and 0.04 eV at worst."], "outcome": "The top is a saddle that was converged on DFT's forces, with a negative curvature along its mode. DFT relaxations from its two sides gave the structures before and after it. Those could stop at 0.05 eV/Å, so either may be a shelf and no true minimum.", "top_above_the_reactants_eV": {"covered": {"rev-vdW-DF2": 0.98, "r²SCAN+rVV10": 1.01, "optB88-vdW": 1.01, "RPBE": 1.16, "range": "0.18 eV, 17% of their mean size (0.03 eV without RPBE)"}, "clean": {"rev-vdW-DF2": 0.31, "r²SCAN+rVV10": 0.34, "optB88-vdW": 0.26, "RPBE": 0.08}}, "top_above_the_free_molecule_eV": {"covered": {"rev-vdW-DF2": -0.42, "r²SCAN+rVV10": -1.0, "optB88-vdW": -0.63, "RPBE": 2.16, "range": "3.16 eV, 300% of their mean size (0.58 eV without RPBE)", "signs": "differ, but only by RPBE's"}, "clean": {"rev-vdW-DF2": -3.9, "r²SCAN+rVV10": -4.67, "optB88-vdW": -3.86, "RPBE": -1.57}}, "rise_of_the_top_from_the_clean_face_eV": {"rev-vdW-DF2": 3.48, "r²SCAN+rVV10": 3.67, "optB88-vdW": 3.24, "RPBE": 3.73, "range": "0.49 eV, 14% of their mean size (0.43 eV without RPBE)", "signs": "agree"}, "entrance": "PET-MAD pressed the molecule through the layer onto the slab and lifted it off in several ways, and DFT relaxed only the highest point of the lowest one or two, with the height of its centre held and springs that keep its bonds from stretching far, which can raise it. A point whose layer then moved by over 0.8 Å is passed over, so the easiest way in may be lower. It lay 3.8 Å from the slab, and at -0.30 eV against the free molecule in rev-vdW-DF2. So no clear barrier over the gas was seen, but the potential may hide one further in. The layer moved by up to 0.3 Å in that relaxation, so a point further in may lie higher.", "rates": {"about": "By transition-state theory, at kT/h over the highest in free energy of the top and the two sides, with no tunnelling, diffusion or count of equivalent paths. Where two fragments meet, a constant is per site, and is to be multiplied by both coverages. The adsorbate's atoms vibrate harmonically on a rigid slab, with imaginary modes and those under 50 cm⁻¹ raised to that, which understates the entropy of what is loosely bound. They leave out the layer's own vibrations and the entropy of its arrangements. The products apart have no energy here, so no rise to them is counted.", "°C": [200, 300, 400], "forward": {"rev-vdW-DF2_zero_point_change_to_the_top_eV": -0.06, "rev-vdW-DF2_prefactor_over_the_top_at_300_°C_per_s": "1.7e+13", "log10_rate_constant_per_s": {"rev-vdW-DF2": [3.3, 5.1, 6.4], "r²SCAN+rVV10": [3.0, 4.9, 6.2], "optB88-vdW": [3.0, 4.9, 6.2], "RPBE": [1.5, 3.6, 5.1], "range": [1.8, 1.5, 1.3], "range_without_RPBE": [0.3, 0.2, 0.2]}}, "from_the_gas": {"about": "Of an ideal gas that is trapped at every collision, and then either leaves or takes this step, on 15 sites a nm². It assumes a free way to where the path begins, which may be a ready hole in the layer, so the real chance may be orders of magnitude lower.", "collisions_per_site_and_s_at_10_Pa": [3800.0, 3400.0, 3200.0], "log10_chance_per_collision_if_the_way_in_is_free": {"rev-vdW-DF2": [-1.3, -1.9, -2.4], "r²SCAN+rVV10": [0.0, 0.0, 0.0], "optB88-vdW": [0.0, -0.4, -0.9], "RPBE": [-28.7, -24.6, -21.7], "range": [28.7, 24.6, 21.7], "range_without_RPBE": [1.3, 1.9, 2.4]}}}, "in_rev-vdW-DF2": {"apart": {"Ir(hfac)(CO)2*": "Ir to 1 Ir; C to 1 Ir; Ir to a spectator's O"}, "along_the_path": {"before": {"eV_against_the_top_on_the_structures_mesh": -0.99, "parting_Ir1–O11_Å": 2.13, "bonded": "Ir to 1 Ir; C to 1 Ir; Ir to a spectator's O"}, "top": {"eV_against_the_top_on_the_structures_mesh": 0.0, "parting_Ir1–O11_Å": 2.59, "bonded": "Ir to 3 Ir; C to 1 Ir; Ir to a spectator's O"}, "after": {"eV_against_the_top_on_the_structures_mesh": -0.29, "parting_Ir1–O11_Å": 3.27, "bonded": "Ir to 4 Ir; C to 1 Ir; O to 1 Ir; Ir to a spectator's O"}}, "at_the_top": {"bonds_to_the_slab_Å": {"Ir1–Ir(s)": [2.62, 2.78, 2.81], "C2–Ir(s)": [2.01]}, "own_bonds_Å": {"Ir1–C2": 2.04, "C2–O3": 1.18, "Ir1–C4": 1.86, "C4–O5": 1.15, "O6–C7": 1.28, "C7–C8": 1.4, "C8–C10": 1.42, "C10–O11": 1.25, "C10–C12": 1.56, "C12–F13": 1.34, "C12–F14": 1.35, "C12–F15": 1.36, "C7–C16": 1.55, "C16–F17": 1.35, "C16–F18": 1.34, "C16–F19": 1.35}, "bader_charge_e": 0.0, "bader_charges_e": {"Ir1": 0.67, "C2": 0.86, "O3": -1.03, "C4": 1.07, "O5": -1.05, "O6": -1.08, "C7": 0.81, "C8": -0.03, "C10": 0.88, "O11": -1.01, "C12": 1.77, "F13": -0.62, "F14": -0.62, "F15": -0.61, "C16": 1.76, "F17": -0.62, "F18": -0.62, "F19": -0.63}, "work_function_eV": {"the_layer_alone": 6.82, "with_it": 6.76}, "wavenumbers_cm-1": "61i 20 24 32 42 51 56 60 72 80 92 98 105 112 138 147 160 227 235 248 254 303 305 354 394 406 421 430 444 455 492 494 508 516 542 557 650 690 699 721 788 808 875 1010 1074 1084 1128 1141 1153 1207 1240 1412 1506 1543 1838 2038 3128", "to_the_nearest_spectators_Å": ["Ir1–O(l) 2.18", "F19–O(l) 2.61", "F17–O(l) 2.84"], "structure_Å": "Ir1 0.00 0.00 1.01; C2 1.05 -1.75 1.19; O3 1.12 -2.52 2.07; C4 1.09 0.76 2.31; O5 1.80 1.22 3.09; O6 -0.06 3.11 1.34; C7 -0.51 3.50 2.48; C8 -1.21 2.80 3.46; H9 -1.65 3.46 4.20; C10 -1.51 1.44 3.73; O11 -1.00 0.35 3.38; C12 -2.72 1.21 4.70; F13 -2.45 0.25 5.59; F14 -3.10 2.31 5.38; F15 -3.78 0.80 3.95; C16 -0.24 4.99 2.84; F17 1.10 5.18 2.91; F18 -0.77 5.38 4.01; F19 -0.73 5.80 1.88; Ir(s) -0.64 -0.51 -1.64; Ir(s) 1.71 -1.45 -0.68; Ir(s) 1.28 1.26 -0.90; O(l) -2.11 0.56 1.07; O(l) -1.19 7.77 0.21; O(l) 3.33 4.47 1.30"}}, "notes": ["Ir(hfac)(CO)2* is bound differently on the clean face (Ir to 5 Ir; C to 1 Ir (×4); O to 1 Ir), so the two faces' values are of unlike states.", "In RPBE the reactant lies above the free molecule at this structure, so barriers and rates from that state mean little there."], "doubts": ["Some of these results are doubtful; see the notes after them."], "notes_on_the_results": {"doubts": ["In rev-vdW-DF2 1 of 4 starts of Ir(hfac)(CO)2* on the clean face didn't stay as they were. The lowest of those became Ir(hfac)(CO)* + CO*, 0.40 eV below the given state, which may be short-lived."]}, "run_times": ["a search for a fragment's layers with the learned potential PET-MAD (158 atoms): 4,424 s on 16 vCPUs (AMD EPYC).", "anneals by molecular dynamics, and relaxations with a learned potential, and not DFT (134 atoms): 85 s on one shared H100.", "relaxations with a learned potential, and not DFT (134 atoms): 1 s on one shared H100.", "rev-vdW-DF2 relaxation of a slab in our DFT code, 4 runs (134 atoms): 183 to 268 s each on 16 vCPUs (AMD EPYC, Intel Xeon).", "rev-vdW-DF2 single point on a slab in our DFT code, with a search for lower electronic states, 4 runs (134 to 153 atoms): 111 to 979 s each on 16 vCPUs (AMD EPYC, Intel Xeon).", "a search for a fragment's poses with the learned potential PET-MAD (139 atoms): 3,022 s on 16 vCPUs (AMD EPYC).", "a search for a step's saddles with the learned potential PET-MAD, 2 runs (139 to 153 atoms): 3,294 to 6,724 s each on 16 vCPUs (Intel Xeon).", "a search for a fragment's poses among spectators with the learned potential PET-MAD (153 atoms): 1,651 s on 16 vCPUs (AMD EPYC).", "rev-vdW-DF2 search for a saddle and its ends in our DFT code, with the learned potential PET-MAD choosing the steps (153 atoms): 4,547 s on 16 vCPUs (AMD EPYC).", "r²SCAN+rVV10 single point on a slab in our DFT code, with a search for lower electronic states, 2 runs (134 to 153 atoms): 823 to 1,299 s each on 16 vCPUs (Intel Xeon).", "optB88-vdW single point on a slab in our DFT code, with a search for lower electronic states, 2 runs (134 to 153 atoms): 129 to 332 s each on 16 vCPUs (AMD EPYC, Intel Xeon).", "RPBE single point on a slab in our DFT code, with a search for lower electronic states, 2 runs (134 to 153 atoms): 126 to 224 s each on 16 vCPUs (Intel Xeon).", "rev-vdW-DF2 force constants of an adsorbate by finite differences in our DFT code, 4 runs (153 atoms): 1,469 to 2,947 s each on 16 vCPUs (AMD EPYC, Intel Xeon)."]}